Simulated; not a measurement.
{"formula": "MgInSn", "space_group": "P2/m", "property": "electric field gradients and quadrupole couplings", "method": {"name": "r²SCAN", "program": "dft", "known_error": "In our tests on 74 crystals, 83 quadrupole couplings of various elements lay typically 10% from the measured ones, and within 25% four times in five, though small ones can be far off."}, "notes": ["The gradients are for atoms at rest. Vzz is the tensor's principal value of largest size. A coupling is the size of eQVzz/h, for the isotope's tabulated quadrupole moment Q (Stone, IAEA, INDC(NDS)-0833, 2021).", "Spin–orbit coupling is left out, which can move the gradients at and beside In and Sn. In our tests it moved some heavy elements' by next to nothing, and Bi's in Bi₂Se₃ by over half.", "The remaining notes are on the crystal's structure and ground state.", "r²SCAN puts grey tin, the reference for Sn, about 0.1 eV per atom too far below white tin, the metal (against the real difference in Mehl et al., arXiv:2010.07168). So a metal's formation energy can be about 0.1 eV too high for each Sn atom, as our fit to measured intermetallics also finds, with a wide scatter. That changes its energy above the hull only where elemental Sn is a competing phase."], "caution": "Some of these results are doubtful; see the notes after them.", "structure": {"cell": {"a": 5.861, "b": 3.133, "c": 8.524, "beta": 109.95}, "sites": [["Mg", "2m", 0.1632, 0, 0.2954], ["In", "2n", 0.2512, 0.5, 0.9953], ["Sn", "2n", 0.3025, 0.5, 0.6281]], "relaxed_in": "r²SCAN", "starting_structure": "a calculated one from the Alexandria database"}, "values": {"sites": {"Mg": {"Vzz_1e21_V_per_m2": 0.68, "asymmetry": 0.51, "isotope": "25Mg", "quadrupole_coupling_size_MHz": 3.27, "highest_NQR_line_MHz": 0.937}, "In": {"Vzz_1e21_V_per_m2": 3.37, "asymmetry": 0.63, "Vzz_axis": "at 83° to its shortest bond (to In)", "isotope": "115In", "quadrupole_coupling_size_MHz": 62.9, "highest_NQR_line_MHz": 10.1}, "Sn": {"Vzz_1e21_V_per_m2": 3.78, "asymmetry": 0.67}}}, "ground_state": {"method": "r²SCAN", "program": "dft", "energy_above_hull_meV_per_atom": 99, "magnetic_order": "none"}, "notes_on_the_results": {"notes": ["At In, a coarser mesh of k-points changes the gradient by 14%.", "By Löwdin's projections, In's p orbital along the axis of Vzz holds 0.82 electrons, and the two across it 0.73 each on average. These counts move charge from anions to cations, so they compare only between sites with like neighbours, and to about 0.03 electron. In our tests an imbalance of under 0.2 electron followed the gradient poorly.", "At Mg and Sn, a coarser mesh of k-points may change the gradient by up to a quarter, or by 0.04 × 10²¹ V/m² where it is small.", "The remaining notes are on the crystal's structure and ground state.", "The crystal's relaxation began in space group P-1 with 6 atoms in the primitive cell, and ended within 0.03 Å of the higher symmetry of space group P2/m.", "Another structure of this formula, one from Alexandria in space group P-62m, lies 33 meV per atom below the crystal."]}, "run_times": {"this_property": ["r²SCAN single point with electric field gradients, 2 runs (6 atoms): 27 s (1,386 k-points) and 39 s (2,808 k-points) on 16 vCPUs (Intel Xeon).", "r²SCAN single point (6 atoms, 640 k-points): 11 s on 16 vCPUs (AMD EPYC).", "Together these used 21 vCPU-minutes."]}}